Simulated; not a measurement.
{"formula": "NiI2", "space_group": "R-3m", "property": "relaxed structure and ground state", "method": {"name": "vdW-DF2", "program": "VASP 6.6.1", "in_general": "The crystal is relaxed with density functional theory in VASP, a plane-wave PAW code, using vdW-DF2, a nonlocal van der Waals functional, with spin. DFT starts from a learned potential's guess (PET-MAD or PET-OMat) where that lies near the starting structure, and from the starting structure too where the guess goes far. A few collinear magnetic orders are tried wherever a moment survives, and the relaxation keeps the starting symmetry unless such an order lowers it. All this is at 0 K, for perfectly ordered crystals, without zero-point energy, spin–orbit coupling or a Hubbard U. VASP gives the energies, forces and stresses, and our own optimiser moves the atoms and the cell, with the stress corrected for the finite cutoff.", "caveats": ["Spin–orbit coupling, which is left out, may narrow this gap. In our tests on 207 iodides, pooled over methods from PBE and r²SCAN to hybrids and G₀W₀, it took 0.2 eV off the gap in the median, and up to 0.5.", "This functional's exchange is a GGA's, which makes a magnetic insulator's gap far too narrow, or closes it. In our test rev-vdW-DF2 gave NiCl₂ 1.0 eV, where HSE06 gave 4.2."]}, "notes": ["This functional's exchange is a GGA's, which makes a magnetic insulator's gap far too narrow, or closes it. In our test rev-vdW-DF2 gave NiCl₂ 1.0 eV, where HSE06 gave 4.2."], "caution": "Some of these results are doubtful; see the notes after them.", "values": {"volume_Å3_per_atom": 33.24, "density_g_per_cm3": 5.2, "formation_energy_eV_per_atom": -0.178, "band_gap_eV": 0.52, "least_direct_gap_eV": 0.67, "magnetic_order": "antiferromagnetic", "net_spin_moment_μB_per_formula_unit": 0.0, "largest_atomic_spin_moment_μB": 1.28}, "structure": {"cell": {"a": 4.121, "c": 20.343}, "sites": [["Ni", "3a", 0, 0, 0], ["I", "6c", 0, 0, 0.2553]], "relaxed_in": "vdW-DF2", "starting_structure": "a calculated one from the Materials Project", "before_relaxation": {"space_group": "R-3m", "cell": {"a": 3.955, "c": 21.024}, "sites": [["Ni", "3a", 0, 0, 0], ["I", "6c", 0, 0, 0.2605]]}}, "notes_on_the_results": {"notes": ["Relaxed NiI₂: space group R-3m, 3 atoms in the primitive cell, 33.24 Å³ per atom, 5.20 g/cm³", "Neighbours: Ni has 6 I at 2.86 Å [NiI₆ octahedron]. I has 3 Ni at 2.86 Å.", "The strongest bonds, judged by their lengths, form layers, and the shortest contact between those is I–I at 4.32 Å.", "Formation energy: −0.178 eV per atom, from ferromagnetic fcc Ni (space group Fm-3m) and solid I₂ (space group Cmce).", "Magnetism: antiferromagnetic, with no net moment. Spins are parallel out to 7.14 Å, and opposed in all of the Ni–Ni pairs at 7.19 Å and in none at 8.24 Å. The spins form alternating (001) layers, 6.8 Å apart. The moments within atomic spheres, whose radii are about 0.4 of each atom's shortest bond and so grow with it, are Ni ±1.28, I ±0.22 μB.", "This is the lowest state found from six collinear starts. On the structure relaxed from parallel spins, rougher runs with fewer k-points give the states these energies in meV per Ni, by the share of Ni–Ni pairs that are opposed: this order (none at 4.12 Å, none at 7.14 Å and all at 7.29 Å), −14.5; 2/3 at 4.12 Å, 1/3 at 7.14 Å and 1/3 at 7.29 Å, −7.2; parallel, 0; 2/3 at 4.12 Å, 2/3 at 7.14 Å and 1/3 at 7.29 Å, +7.3. With each relaxed and with the full k-points, this state lies 16.5 meV per Ni below parallel spins. The list leaves out further states, from +17.3 up.", "By our own fit to the orders' energies, the couplings compete. So a non-collinear order, which this search leaves out, is likely to be lower.", "Band gap (vdW-DF2): 0.52 eV, indirect. The least direct gap is 0.67 eV. That is in the zone of the magnetic cell, which is twice as large as the crystal's primitive cell and folds its bands. Spin–orbit coupling, which is left out, may narrow this gap. In our tests on 207 iodides, pooled over methods from PBE and r²SCAN to hybrids and G₀W₀, it took 0.2 eV off the gap in the median, and up to 0.5."]}, "run_times": {"this_calculation": ["VASP, vdW-DF2 single point, 10 runs: from 11 s (3 atoms, 108 k-points, light settings) to 2.1 min (12 atoms, 32 k-points, spin-polarised, light settings) on 16 vCPUs, summing to 6.8 min.", "The learned potential PET-OMat, finite-difference Hessian to precondition DFT's relaxation, 4 runs: from 7 s (6 atoms) to 14 s (3 atoms) on 4 vCPUs (AMD EPYC), summing to 46 s.", "VASP, vdW-DF2 relaxation, 4 runs (spin-polarised): from 66 s (3 atoms, 108 k-points, 3 steps) to 3.2 min (6 atoms, 98 k-points, 3 steps) on 16 vCPUs, summing to 9.2 min.", "VASP, vdW-DF2 single point with band energies (6 atoms, 98 k-points, bands at 140 k-points, spin-polarised): 3.3 min on 16 vCPUs (AMD EPYC).", "Together these used 5.2 vCPU-hours."]}}